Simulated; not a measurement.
{"formula": "TbGa", "space_group": "Cmcm", "property": "surface energy and work function", "of": {"face": "(0 1 0)", "termination": "Tb, with Ga at 0.71 Å beneath it as cut"}, "method": {"name": "r²SCAN on a slab", "program": "our DFT code", "known_error": "In our r²SCAN tests on four faces of Fe and Ni, work functions were 0.25 to 1.0 eV too low, and Fe's mean surface energy matched measurement; other magnets' are untested."}, "notes": ["The slab was started in the crystal's magnetic order, and no other was tried at the face.", "The surface stress is rough: in our test on one face of a metal, it went from 0.8 to 1.9 N/m with the mesh and the thickness.", "The cut breaks 22.7 Tb–Tb (3.83 Å) and 11.3 Tb–Ga (3.12 Å) bonds per nm², for the two new faces together.", "The slab is bare and stoichiometric. A learned potential (PET-OMat) chose its cut and starting positions, from which r²SCAN relaxed it. A reconstruction may have been missed, and no other thickness was tried.", "The remaining notes are on the crystal's structure and ground state.", "Tb is calculated as trivalent, with its 4f electrons held in the core, so their moment and levels are left out. Its PAW file is pslibrary's, regenerated with an added f projector that was set by agreement with VASP."], "caution": "The crystal's structure or ground state is in some doubt; see the notes after the results.", "values": {"surface_energy_J_per_m2": 0.83, "work_function_eV": 2.95, "tensile_surface_stress_averaged_over_directions_N_per_m": 1.0, "outer_atoms_move_out_from_slab_middle_A": {"Tb": -0.11}}, "structure": {"cell": {"a": 4.334, "b": 10.894, "c": 4.069}, "sites": [["Tb", "4c", 0, 0.1392, 0.25], ["Ga", "4c", 0, 0.4261, 0.25]], "relaxed_in": "r²SCAN", "starting_structure": "a measured one from the Crystallography Open Database", "slab": {"atoms": 12, "thickness_A": 16.3, "surface_cell": {"a": 4.07, "b": 4.33, "gamma": 90.0}}}, "ground_state": {"method": "r²SCAN", "program": "our DFT code", "energy_above_hull_meV_per_atom": 0, "magnetic_order_without_4f_moments": "ferromagnetic"}, "notes_on_the_results": {"notes": ["The remaining notes are on the crystal's structure and ground state.", "DFT often gives a metal weak moments, outside its 4f shells, that the real one lacks, so this one's may not be real. In the real crystal, ordered 4f spins can induce such weak moments, and set their order."]}, "run_times": {"this_property": ["The learned potential PET-OMat, first guess at the structure, which DFT may not use (4 atoms): 7 s on 4 vCPUs (AMD EPYC).", "The learned potential PET-OMat, screening and relaxations of candidate slabs, 3 runs (at most 96 atoms): from 19 s (1 face) to 47 s (12 faces) on 16 vCPUs, summing to 86 s.", "Our DFT code, r²SCAN relaxation in a fixed cell, 3 runs (12 atoms, spin-polarised, cell with vacuum, 4 steps): from 32 s to 1.8 min (both of those: 81 k-points) on 16 vCPUs, summing to 2.9 min.", "Our DFT code, r²SCAN single point, 6 runs (spin-polarised): from 24 s (4 atoms, 2,704 k-points) to 2.5 min (12 atoms, 140 k-points, cell with vacuum) on 16 vCPUs (Intel Xeon), summing to 7.6 min.", "Together these used 3.2 vCPU-hours.", "These runs were for 3 cuts of its faces together."]}}